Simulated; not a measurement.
{"formula": "Rb3Pb2I2Br5", "space_group": "I4/mmm", "property": "refractive index and optical absorption", "method": {"name": "r²SCAN with spin–orbit coupling, by independent particles, with the shift that would give HSE06's gap without the coupling, and without excitons, local fields or phonons", "program": "dft", "known_error": "In our tests it missed 15 measured gaps of compounds of Tl, Pb or Bi by 0.4 eV on average, mostly too low, and eight refractive indices were 4% too high."}, "notes": ["Each transition is smeared by 0.1 eV, which limits how well an onset is placed.", "If this is a halide perovskite, its gap with the coupling is far too narrow: in our tests by 0.5 eV with germanium, and in static cubic cells by 1.1 to 2.1 with tin and 1.5 with lead.", "The remaining notes are on the crystal's structure and ground state.", "Without spin–orbit coupling, the gap in r²SCAN+rVV10 of a halide of Tl or Pb is typically about 10% too narrow.", "With spin–orbit coupling a gap in r²SCAN+rVV10 is usually too narrow, so it needn't be nearer the real one than the gap without."], "caution": "Some of these results are doubtful; see the notes after them.", "values": {"refractive_index_at_long_wavelengths": 2.08, "electronic_permittivity": 4.34, "refractive_index_at_589_nm": 2.26, "refractive_index_at_589_nm_by_polarisation": {"across c": 2.25, "along c": 2.3}, "birefringence_at_long_wavelengths": 0.018, "birefringence_at_589_nm": 0.053, "abbe_number": null, "onset_of_direct_absorption_at_1_per_μm_eV": 1.55, "onset_above_band_gap_eV": 0.0, "onset_of_direct_absorption_at_10_per_μm_eV": 2.76, "direct_absorption_at_589_nm_per_μm": 2.5, "efficiency_of_an_ideal_solar_cell_0.5_μm_thick_by_direct_absorption_percent": 29.7}, "structure": {"cell": {"a": 5.842, "c": 29.692}, "sites": [["Rb", "2a", 0, 0, 0], ["Rb", "4e", 0, 0, 0.1727], ["Pb", "4e", 0, 0, 0.3996], ["I", "4e", 0, 0, 0.2943], ["Br", "2b", 0, 0, 0.5], ["Br", "8g", 0, 0.5, 0.0935]], "relaxed_in": "r²SCAN+rVV10", "starting_structure": "a calculated one from the Alexandria database"}, "ground_state": {"method": "r²SCAN+rVV10", "program": "dft", "energy_above_hull_meV_per_atom": 58, "magnetic_order": "none"}, "notes_on_the_results": {"notes": ["Every transition is moved up by 0.24 eV, which without the coupling would make the least direct gap 2.51 eV, as in HSE06. The coupling narrows r²SCAN's least direct gap by 0.96 eV, to 1.31 eV, which the shift makes 1.55 eV. It narrows r²SCAN's band gap by 0.96 eV, and the same change turns the 2.51 eV in HSE06 into 1.55 eV.", "Some polarisation reaches 1 per μm at 1.55 eV, and at 1.74 eV all of them do, a spread of 0.19 eV. By axis, it is first reached at 1.55 eV across c and 1.74 eV along c.", "Up to 9 eV, the mean ε₂, smoothed by 0.1 eV, has peaks of 4.5 at 4.3 eV, 3.1 at 6.8 eV and 3.4 at 8.2 eV.", "Light of 589 nm lies above the direct gap, so the index there is the real part of a complex one, which we haven't tested and which can change fast with the wavelength. The mean index rises by 0.0896 from 656 to 486 nm, for an Abbe number of 14.2, which doesn't count, since the crystal absorbs at or near those wavelengths.", "Sunlight (AM1.5G) offers 27.3 mA/cm² above the band gap of 1.55 eV, of which a film 500 nm thick on a mirror, with no reflection at its front, absorbs 25.9. With only the radiative loss of a perfect absorber with that gap, a film's efficiency would be 29.7%.", "Without the coupling, by the same functional and shift, absorption would reach 1 per μm at 2.51 eV, which is at its band gap of 2.51 eV; the spread between polarisations would be 0.67 eV; the index at 589 nm would be 2.16; a film's efficiency would be 12.1%."]}, "run_times": {"this_property": ["r²SCAN single point, 2 runs (12 atoms): 17 s (25 k-points) and 38 s (100 k-points) on 4 vCPUs (Intel Xeon).", "r²SCAN single point with band energies, 2 runs (12 atoms, 25 k-points): 18 s (bands at 8 k-points) and 37 s (bands at 26 k-points) on 4 vCPUs (Intel Xeon).", "HSE06 single point with band energies (12 atoms, 25 k-points, bands at 2 k-points): 17 s on 16 vCPUs (Intel Xeon).", "r²SCAN+SOC single point with band energies (12 atoms, 25 k-points, with a search for the band edges over many further k-points): 19 s on 16 vCPUs (Intel Xeon).", "r²SCAN+SOC single point with independent-particle optics (12 atoms, 25 k-points, 1,600-point k-mesh for the optics, 292 bands): 12 min on 16 vCPUs (Intel Xeon).", "r²SCAN single point with independent-particle optics (12 atoms, 25 k-points, 1,600-point k-mesh for the optics, 146 bands): 99 s on 16 vCPUs (Intel Xeon).", "r²SCAN single point with independent-particle optics (12 atoms, 49 k-points, 146 bands, k·p interpolation between the k-points): 2.2 min on 4 vCPUs (Intel Xeon).", "Together these used 4.1 vCPU-hours."]}}